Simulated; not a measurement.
{"formula": "Cs2CuBrCl3", "space_group": "I4mm", "property": "band gap", "method": {"name": "HSE06, without phonons or spin–orbit coupling", "program": "dft", "known_error": "In our tests on 44 magnetic insulators of 3d metals, HSE06 missed the measured gap, mostly an edge of absorption, by 0.7 eV on average, and was usually too wide."}, "notes": ["The least direct gap is taken within one spin.", "Coordinates of k are in the reciprocal axes of the conventional cell.", "The remaining notes are on the crystal's structure and ground state.", "Without a U, r²SCAN+rVV10 can turn an insulating oxide or halide with moments into a metal.", "r²SCAN+rVV10 can give a metal moments that are too large, or that the real one lacks, and can choose the wrong order."], "caution": "The crystal's structure or ground state is in some doubt; see the notes after the results.", "values": {"band_gap_eV": 0.75, "gap_type": "indirect", "valence_top_at": "zone-boundary point k = (0.5, 0.5, 0)", "conduction_bottom_at": "Γ", "least_direct_gap_eV": 1.83, "least_direct_gap_at": "Γ", "sizes_of_the_largest_moments_within_atomic_spheres_μB": {"Cu": 0.69}}, "structure": {"cell": {"a": 5.077, "c": 16.565}, "sites": [["Cs", "2a", 0, 0, 0], ["Cs", "2a", 0, 0, 0.2806], ["Cu", "2a", 0, 0, 0.6358], ["Br", "2a", 0, 0, 0.7856], ["Cl", "2a", 0, 0, 0.496], ["Cl", "4b", 0, 0.5, 0.1382]], "relaxed_in": "r²SCAN+rVV10", "starting_structure": "a calculated one from the Materials Project"}, "ground_state": {"method": "r²SCAN+rVV10", "program": "dft", "energy_above_hull_meV_per_atom": 25, "band_gap_eV": 0.0, "magnetic_order": "ferromagnetic", "kind_of_order_is_decided_in_this_method": false}, "notes_on_the_results": {"notes": ["Both edges belong to the minority spin.", "The structure was relaxed as a metal's, since r²SCAN+rVV10 leaves it no gap.", "The remaining notes are on the crystal's structure and ground state.", "The magnetic order is undecided, since the lowest states are too close to rank with confidence.", "The Cu ions lie on a symmetry axis and, by a rough count from the net moment, may have their d level partly filled, and no run started from a Jahn–Teller distortion that alternates from ion to ion. So r²SCAN+rVV10 could have missed a gap that needs such a distortion, or an order of the orbitals or charges."]}, "run_times": {"this_property": ["HSE06 single point with band energies, 5 runs (7 atoms, 64 k-points, spin-polarised): from 32 s (bands at 1 k-point) to 57 s (bands at 4 k-points) on 16 vCPUs (Intel Xeon), summing to 3.4 min.", "PBEsol+U single point, 2 runs (7 atoms, 16 k-points, spin-polarised): 5 to 6 s each on 4 vCPUs (Intel Xeon).", "PBEsol+U search for the lowest filling of the orbitals (7 atoms, 16 k-points, spin-polarised, light settings): 6 s on 4 vCPUs (Intel Xeon).", "Together these used 56 vCPU-minutes."]}}